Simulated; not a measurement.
{"material": "P-3m1 HfTe₂(0001) on I4/mmm NbPd₃(101)", "family": "joints between two conductors", "design": {"substrate": "NbPd3", "film": "HfTe2", "fit": 1}, "method": "One abrupt interface between two stoichiometric slabs in vacuum, at 0 K, with the film strained to the substrate. Indices are on the axes of each space group's standard setting. Each crystal was relaxed beforehand in r²SCAN+rVV10 in VASP. The learned potential PET-MAD ranked its faces and endings, and with D3 chose the arrangement, and but for magnetic metals and some other magnets set the film's thinning and inner displacements and each slab's far face, which DFT holds as they are. r²SCAN+rVV10 in our DFT code (PAW, 480 eV, dipole correction) relaxed up to 6 Å on each side of the interface, and the same atoms of each slab alone, for up to three pairs of endings. The values are those of the pair with the highest work of separation less the cost of its two cuts, which is the potential's less what the bare slabs gain in DFT.", "check_against_measurements": {"summary": "The works were compared with published values for 30 pairs. The 6 pairs of solid elements, whose values rest on estimated surface energies, were 0.27 J/m² off (root mean square), but the 24 of a metal on a carbide, nitride or boride, mostly measured as liquid drops and then raised by 28% (the median by which the solid metals' calculated surface energies exceed their liquids' measured surface tensions), were 1.3 J/m² too high on average, and their differences hardly beat predicting none (1.15 against 1.26 J/m²). The work functions of 41 faces, nearly all of elements, were 0.31 eV off, and 0.11 eV too low on average. Works between other compounds, and the distance, are unchecked. About a fifth of the library was added after this comparison: most of its magnets, ordered alloys and semimetals, every crystal of over 24 atoms, and those with Pr, Nd or a noble gas.", "properties": {"work of separation": {"bar": "missed, with an error in a change of 1.18 J/m², against a bar of 0.45 and 1.44 for predicting no change", "least_change_taken_as_resolved": "1.45 J/m²"}, "contact potential": {"bar": "missed, with an error in a change of 0.41 eV, against a bar of 0.30 and 0.82 for predicting no change", "least_change_taken_as_resolved": "0.45 eV"}}}, "warnings": ["Nothing tests how far the two crystals would react in time, or whether this interface could be grown. Other faces, endings or oxygen contents can give very different values."], "caution": "Some of these results are doubtful; see the notes after them.", "substrate": {"formula": "NbPd3", "space_group": "I4/mmm", "lattice_lengths_A": [3.896, 3.896, 7.995], "face": "(101)", "cells_in_the_ending": 1, "outer_planes_before_relaxing": "Nb, Pd at 0.9 Å, Pd at 1.8 Å, Pd at 2.6 Å", "on_the_relaxed_bare_face": "each element's outermost atom lies at a depth of 0.0 Å for Nb and 0.5 Å for Pd", "bare_work_function_eV": 3.58}, "film": {"formula": "HfTe2", "space_group": "P-3m1", "lattice_lengths_A": [3.964, 3.964, 6.768], "face": "(0001)", "cells_in_the_ending": 1, "outer_planes_before_relaxing": "Te, Hf at 1.7 Å", "on_the_relaxed_bare_face": "each element's outermost atom lies at a depth of 0.0 Å for Te and 1.7 Å for Hf", "note": "The lattice lengths are the unstrained crystal's, and the bare levels the strained film's.", "bare_work_function_eV": 4.85}, "fit": "10 cells of HfTe₂(0001) on 8 of NbPd₃(101), with [14-50] along [15-1], in 138.6 Å² and 188 atoms; the film is strained by +4.3% and −2.4% in the plane and −0.7% along its normal", "values": {"work_of_separation_J_per_m2": 1.77, "shortest_distance_across_A": 2.67, "contact_potential_eV": 1.27}, "standard_errors": {"work_of_separation_J_per_m2": 0.11, "contact_potential_eV": 0.51, "shortest_distance_across_A": 0.04}, "definitions": {"work_of_separation_J_per_m2": "The energy to part the interface into two relaxed slabs, with the film still strained.", "shortest_distance_across_A": "The shortest distance between an atom of the substrate and one of the film.", "contact_potential_eV": "The film's work function less the substrate's, on the bare faces that join.", "standard_errors": "Rough allowances for tied endings, a field in a slab, charge in r²SCAN's bands or a semimetal's gap on the k-mesh. They aren't statistical, and leave out the method's own error."}, "search": ["the learned potential PET-MAD, with D3's dispersion, relaxed 48 placings of 3 pairs of endings, and has a work of separation of 2.00 J/m² for this one", "NbPd₃ ends, before relaxing and in one cell of its face, in Nb, Pd at 0.9 Å, Pd at 1.8 Å, Pd at 2.6 Å", "HfTe₂ ends, before relaxing and in one cell of its face, in Te, Hf at 1.7 Å"], "other_endings": ["in the same DFT with NbPd₃ ending in Pd, Nb at 0.9 Å, Pd at 1.8 Å, Pd at 2.6 Å, which ranks 0.02 J/m² behind: contact potential +0.25 eV and work of separation 1.54 J/m², with a bare work function of 4.60 eV for NbPd₃ and Te–Pd nearest across (its joined cell's furthest atom, of Hf, moved 0.25 Å)", "in the same DFT with NbPd₃ ending in Pd, Pd at 0.9 Å, Nb at 1.8 Å, Pd at 2.6 Å, which ranks 0.12 J/m² behind: contact potential +0.22 eV and work of separation 1.45 J/m², with a bare work function of 4.63 eV for NbPd₃ and Te–Pd nearest across (its joined cell's furthest atom, of Hf, moved 0.28 Å)", "another pair of endings ties with the first, in this ranking or in the potential's alone, so its values could have come first"], "bonding": "shortest distance across 2.67 Å (Te–Pd, the film's atom first); contacts within 1.17 times their covalent radii and 0.7 Å of both atoms' shortest: Te–Pd 4.3 per nm² at 2.67–3.21 Å, Te–Nb 17.3 per nm² at 2.74–3.33 Å, Hf–Nb 2.2 per nm² at 3.28–3.56 Å", "structure": {"cell_A": [[9.741, -4.447, 0.0], [1.948, 13.341, 0.0], [0.0, 0.0, 38.4]], "symbols": "Pd Pd Pd Nb Pd Pd Pd Nb Pd Pd Pd Nb Pd Pd Pd Nb Pd Pd Pd Nb Pd Pd Pd Nb Pd Pd Pd Nb Pd Pd Pd Nb Pd Pd Pd Nb Pd Pd Pd Nb Pd Pd Pd Nb Pd Pd Pd Nb Pd Pd Pd Nb Pd Pd Pd Nb Pd Pd Pd Nb Pd Pd Pd Nb Pd Pd Pd Nb Pd Pd Pd Nb Pd Pd Pd Nb Pd Pd Pd Nb Pd Pd Pd Nb Pd Pd Pd Nb Pd Pd Pd Nb Pd Pd Pd Nb Pd Pd Pd Nb Pd Pd Pd Nb Pd Pd Pd Nb Pd Pd Pd Nb Pd Pd Pd Nb Pd Pd Pd Nb Pd Pd Pd Nb Pd Pd Pd Nb Te Hf Te Te Hf Te Te Hf Te Te Hf Te Te Hf Te Te Hf Te Te Hf Te Te Hf Te Te Hf Te Te Hf Te Te Hf Te Te Hf Te Te Hf Te Te Hf Te Te Hf Te Te Hf Te Te Hf Te Te Hf Te Te Hf Te Te Hf Te", "substrate_atoms": 128, "positions_from_the_learned_potential_A": [[1.95, 0.26, 6.81], [1.95, 2.93, 7.56], [3.89, 1.15, 8.45], [3.89, 3.78, 9.19], [1.95, 1.97, 10.19], [3.89, 0.19, 11.04], [3.9, 2.83, 11.89], [1.95, 1.03, 12.76], [1.95, 3.68, 13.64], [3.88, 1.88, 14.5], [1.92, 0.08, 15.37], [1.92, 2.72, 16.26], [3.87, 0.92, 17.07], [3.86, 3.51, 18.01], [1.83, 1.82, 18.94], [11.58, 8.79, 19.55], [3.89, 4.7, 6.81], [3.89, 7.38, 7.56], [5.84, 5.6, 8.45], [5.84, 8.23, 9.19], [3.89, 6.42, 10.19], [5.84, 4.64, 11.04], [5.84, 7.28, 11.89], [3.9, 5.48, 12.76], [3.9, 8.13, 13.64], [5.85, 6.33, 14.51], [3.9, 4.52, 15.37], [3.93, 7.16, 16.24], [5.87, 5.32, 17.1], [5.92, 7.97, 17.9], [3.99, 6.11, 18.85], [1.98, 4.48, 19.72], [5.84, 9.15, 6.81], [3.89, -1.51, 7.56], [7.79, 10.05, 8.45], [5.84, -0.67, 9.19], [5.84, 10.87, 10.19], [7.79, 9.08, 11.04], [5.84, -1.62, 11.89], [5.84, 9.93, 12.76], [3.9, -0.76, 13.64], [5.84, -2.57, 14.53], [5.85, 8.98, 15.36], [3.9, -1.73, 16.26], [7.76, 9.84, 17.17], [5.83, -0.88, 18.06], [5.77, 10.83, 18.89], [4.19, 8.54, 19.71], [5.84, 0.26, 6.81], [5.84, 2.93, 7.56], [7.79, 1.15, 8.45], [7.79, 3.78, 9.19], [5.84, 1.97, 10.19], [7.79, 0.19, 11.04], [7.79, 2.83, 11.89], [5.84, 1.03, 12.76], [5.84, 3.68, 13.64], [7.8, 1.88, 14.5], [5.84, 0.08, 15.37], [5.85, 2.71, 16.22], [7.8, 0.93, 17.08], [7.87, 3.58, 17.96], [5.85, 1.76, 18.82], [3.84, 0.26, 19.66], [7.79, 4.7, 6.81], [7.79, 7.38, 7.56], [9.74, 5.6, 8.45], [9.74, 8.23, 9.19], [7.79, 6.42, 10.19], [9.74, 4.64, 11.04], [9.74, 7.28, 11.89], [7.79, 5.48, 12.76], [7.79, 8.13, 13.64], [9.76, 6.33, 14.52], [7.82, 4.51, 15.36], [7.83, 7.13, 16.23], [9.78, 5.37, 17.14], [9.65, 8.01, 18.08], [7.83, 6.19, 18.91], [5.96, 4.19, 19.66], [9.74, 9.15, 6.81], [7.79, -1.51, 7.56], [9.74, -3.29, 8.45], [9.74, -0.67, 9.19], [7.79, -2.47, 10.19], [9.74, -4.26, 11.04], [9.74, -1.62, 11.89], [7.79, -3.41, 12.76], [7.79, -0.76, 13.64], [9.72, -2.56, 14.51], [9.72, 8.96, 15.4], [7.76, -1.72, 16.28], [9.69, -3.5, 17.12], [9.7, -0.87, 18.05], [7.77, -2.62, 18.91], [7.14, 8.89, 20.16], [9.74, 0.26, 6.81], [9.74, 2.93, 7.56], [1.95, 5.6, 8.45], [1.95, 8.23, 9.19], [9.74, 1.97, 10.19], [1.95, 4.64, 11.04], [1.95, 7.28, 11.89], [9.74, 1.03, 12.76], [9.74, 3.68, 13.64], [1.95, 6.33, 14.5], [9.74, 0.07, 15.38], [9.79, 2.72, 16.24], [1.96, 5.36, 17.1], [2.01, 7.99, 18.0], [9.79, 1.76, 18.89], [7.79, 0.16, 19.69], [1.95, 9.15, 6.81], [1.95, 11.83, 7.56], [3.89, 10.05, 8.45], [1.95, -0.67, 9.19], [1.95, 10.87, 10.19], [3.89, 9.08, 11.04], [3.9, 11.72, 11.89], [1.95, 9.93, 12.76], [1.95, 12.58, 13.64], [3.89, 10.78, 14.53], [1.97, 8.98, 15.38], [1.93, 11.62, 16.31], [3.92, 9.82, 17.14], [1.91, -0.84, 18.02], [2.01, 10.63, 18.92], [9.91, 4.25, 19.72], [6.82, 8.54, 31.59], [8.73, 7.23, 29.85], [9.08, 9.49, 28.12], [6.76, 8.5, 24.9], [8.52, 7.43, 22.93], [9.47, 9.74, 21.41], [2.73, 8.98, 31.59], [4.64, 7.67, 29.85], [4.98, 9.94, 28.12], [2.68, 8.98, 24.75], [4.69, 7.95, 22.91], [5.1, 10.44, 21.5], [3.31, -1.25, 31.59], [7.17, 10.79, 29.85], [5.57, -0.29, 28.12], [3.57, -1.19, 24.96], [7.38, 10.57, 23.19], [5.74, -0.33, 21.65], [5.84, 1.86, 31.59], [7.75, 0.56, 29.85], [8.1, 2.82, 28.12], [5.99, 2.11, 24.95], [7.88, 0.77, 23.26], [8.01, 2.79, 21.24], [8.38, 4.98, 31.59], [10.29, 3.67, 29.85], [10.63, 5.93, 28.12], [8.3, 5.17, 24.71], [10.11, 3.91, 22.99], [10.86, 6.28, 21.49], [10.91, 8.09, 31.59], [3.08, 11.23, 29.85], [1.48, 0.15, 28.12], [10.81, 8.12, 24.89], [3.21, 11.39, 23.51], [1.67, 0.32, 21.67], [1.75, 2.31, 31.59], [3.66, 1.0, 29.85], [4.01, 3.27, 28.12], [1.94, 2.55, 24.93], [3.89, 1.15, 23.35], [3.96, 3.2, 21.37], [4.29, 5.42, 31.59], [6.19, 4.12, 29.85], [6.54, 6.38, 28.12], [4.33, 5.67, 24.71], [6.13, 4.27, 23.03], [6.43, 6.45, 21.22], [7.4, -1.69, 31.59], [9.31, -3.0, 29.85], [9.66, -0.74, 28.12], [7.49, -1.54, 24.94], [9.45, -2.9, 23.47], [9.71, -0.74, 21.57], [9.94, 1.42, 31.59], [2.1, 4.56, 29.85], [2.45, 6.82, 28.12], [10.05, 1.67, 24.82], [2.19, 4.79, 23.08], [2.32, 6.99, 21.22]], "relaxed_positions_A": [[1.95, 0.26, 6.81], [1.95, 2.93, 7.56], [3.89, 1.15, 8.45], [3.89, 3.78, 9.19], [1.95, 1.97, 10.19], [3.89, 0.19, 11.04], [3.9, 2.83, 11.89], [1.95, 1.03, 12.76], [1.95, 3.68, 13.64], [3.87, 1.89, 14.5], [1.91, 0.09, 15.41], [1.9, 2.71, 16.28], [3.89, 0.92, 17.08], [3.78, 3.42, 18.08], [1.66, 1.91, 18.99], [11.47, 8.71, 19.6], [3.89, 4.7, 6.81], [3.89, 7.38, 7.56], [5.84, 5.6, 8.45], [5.84, 8.23, 9.19], [3.89, 6.42, 10.19], [5.84, 4.64, 11.04], [5.84, 7.28, 11.89], [3.9, 5.48, 12.76], [3.9, 8.13, 13.64], [5.85, 6.34, 14.5], [3.89, 4.53, 15.39], [3.92, 7.19, 16.23], [5.88, 5.32, 17.08], [5.98, 7.97, 17.89], [4.02, 6.1, 18.81], [2.0, 4.69, 19.72], [5.84, 9.15, 6.81], [3.89, -1.51, 7.56], [7.79, 10.05, 8.45], [5.84, -0.67, 9.19], [5.84, 10.87, 10.19], [7.79, 9.08, 11.04], [5.84, -1.62, 11.89], [5.84, 9.93, 12.76], [3.9, -0.76, 13.64], [5.84, -2.56, 14.52], [5.85, 9.0, 15.37], [3.88, -1.71, 16.29], [7.74, 9.93, 17.18], [5.8, -0.82, 18.17], [5.73, 10.77, 18.88], [4.24, 8.48, 19.76], [5.84, 0.26, 6.81], [5.84, 2.93, 7.56], [7.79, 1.15, 8.45], [7.79, 3.78, 9.19], [5.84, 1.97, 10.19], [7.79, 0.19, 11.04], [7.79, 2.83, 11.89], [5.84, 1.03, 12.76], [5.84, 3.68, 13.64], [7.79, 1.89, 14.49], [5.84, 0.09, 15.38], [5.83, 2.74, 16.2], [7.79, 0.98, 17.07], [7.88, 3.6, 17.94], [5.91, 1.88, 18.79], [3.82, 0.82, 19.74], [7.79, 4.7, 6.81], [7.79, 7.38, 7.56], [9.74, 5.6, 8.45], [9.74, 8.23, 9.19], [7.79, 6.42, 10.19], [9.74, 4.64, 11.04], [9.74, 7.28, 11.89], [7.79, 5.48, 12.76], [7.79, 8.13, 13.64], [9.77, 6.34, 14.51], [7.83, 4.54, 15.35], [7.85, 7.15, 16.21], [9.8, 5.41, 17.15], [9.5, 8.09, 18.17], [7.86, 6.11, 18.94], [5.94, 4.35, 19.63], [9.74, 9.15, 6.81], [7.79, -1.51, 7.56], [9.74, -3.29, 8.45], [9.74, -0.67, 9.19], [7.79, -2.47, 10.19], [9.74, -4.26, 11.04], [9.74, -1.62, 11.89], [7.79, -3.41, 12.76], [7.79, -0.76, 13.64], [9.72, -2.55, 14.52], [9.72, 8.99, 15.41], [7.73, -1.69, 16.32], [9.65, -3.49, 17.16], [9.64, -0.83, 18.01], [7.74, -2.56, 18.93], [7.29, 9.04, 20.06], [9.74, 0.26, 6.81], [9.74, 2.93, 7.56], [1.95, 5.6, 8.45], [1.95, 8.23, 9.19], [9.74, 1.97, 10.19], [1.95, 4.64, 11.04], [1.95, 7.28, 11.89], [9.74, 1.03, 12.76], [9.74, 3.68, 13.64], [1.96, 6.34, 14.49], [9.74, 0.1, 15.37], [9.8, 2.75, 16.22], [1.96, 5.36, 17.11], [2.03, 7.99, 18.03], [9.79, 1.81, 18.83], [7.83, 0.35, 19.7], [1.95, 9.15, 6.81], [1.95, 11.83, 7.56], [3.89, 10.05, 8.45], [1.95, -0.67, 9.19], [1.95, 10.87, 10.19], [3.89, 9.08, 11.04], [3.9, 11.72, 11.89], [1.95, 9.93, 12.76], [1.95, 12.58, 13.64], [3.89, 10.79, 14.53], [1.97, 8.99, 15.39], [1.95, 11.66, 16.33], [3.91, 9.85, 17.15], [1.95, -0.73, 18.17], [2.02, 10.62, 18.92], [9.88, 4.3, 19.72], [6.82, 8.71, 31.67], [8.73, 7.4, 29.94], [9.07, 9.66, 28.21], [6.81, 8.68, 24.94], [8.62, 7.59, 23.03], [9.47, 9.92, 21.48], [2.73, 9.15, 31.67], [4.63, 7.85, 29.94], [4.98, 10.11, 28.21], [2.74, 9.15, 24.84], [4.72, 8.09, 22.98], [5.14, 10.51, 21.47], [3.31, -1.08, 31.67], [7.17, 10.96, 29.94], [5.57, -0.12, 28.21], [3.54, -1.04, 25.0], [7.35, 10.8, 23.23], [5.72, -0.13, 21.61], [5.84, 2.04, 31.67], [7.75, 0.73, 29.94], [8.1, 2.99, 28.21], [5.94, 2.26, 24.98], [7.85, 0.9, 23.34], [7.97, 2.98, 21.35], [8.38, 5.15, 31.67], [10.28, 3.84, 29.94], [10.63, 6.11, 28.21], [8.36, 5.32, 24.85], [10.19, 4.08, 23.09], [10.86, 6.38, 21.49], [10.91, 8.26, 31.67], [3.08, 11.4, 29.94], [1.48, 0.32, 28.21], [10.9, 8.24, 24.92], [3.27, 11.48, 23.4], [1.62, 0.49, 21.63], [1.75, 2.48, 31.67], [3.66, 1.18, 29.94], [4.01, 3.44, 28.21], [1.94, 2.68, 24.99], [3.83, 1.22, 23.35], [3.97, 3.45, 21.46], [4.28, 5.59, 31.67], [6.19, 4.29, 29.94], [6.54, 6.55, 28.21], [4.33, 5.82, 24.83], [6.21, 4.52, 23.17], [6.55, 6.62, 21.26], [7.4, -1.52, 31.67], [9.31, -2.83, 29.94], [9.66, -0.56, 28.21], [7.49, -1.4, 25.0], [9.46, -2.77, 23.49], [9.74, -0.52, 21.63], [9.93, 1.59, 31.67], [2.1, 4.73, 29.94], [2.45, 7.0, 28.21], [9.99, 1.85, 24.97], [2.12, 5.0, 23.26], [2.29, 7.12, 21.31]], "largest_force_eV_per_A": 0.064}, "notes_on_the_results": {"warnings": ["HfTe₂ has few states at its Fermi level, which its faces, strain or doping can therefore move, and it's calculated without spin–orbit coupling."]}, "run_times": ["structure search with the learned potential PET-MAD and D3 (188 atoms): 451 s on 16 vCPUs (AMD EPYC).", "r²SCAN+rVV10 relaxation of a slab in our DFT code, 8 runs (60 to 188 atoms): 78 to 4,270 s each on 16 vCPUs (Intel Xeon).", "r²SCAN+rVV10 single point of a slab in our DFT code, 3 runs (188 atoms): 520 to 853 s each on 60 vCPUs (AMD EPYC, Intel Xeon).", "r²SCAN+rVV10 single point of a slab in our DFT code, 4 runs (60 to 128 atoms): 257 to 373 s each on 16 vCPUs (AMD EPYC, Intel Xeon)."]}